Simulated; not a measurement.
{"formula": "ZnS2", "space_group": "Pa-3", "property": "relaxed structure and ground state", "method": {"name": "revPBE", "program": "dft", "in_general": "The crystal is relaxed with density functional theory in a plane-wave PAW code, using revPBE, a GGA functional, with spin. DFT starts from a learned potential's guess (PET-MAD or PET-OMat) where that lies near the starting structure, and from the starting structure too where the guess goes far. A few collinear magnetic orders are tried wherever a moment survives, and the relaxation keeps the starting symmetry unless such an order lowers it. All this is at 0 K, for perfectly ordered crystals, without zero-point energy, spin–orbit coupling, a Hubbard U or long-range dispersion forces."}, "structure": {"cell": {"a": 6.058}, "sites": [["Zn", "4a", 0, 0, 0], ["S", "8c", 0.4002, 0.4002, 0.4002]], "relaxed_in": "revPBE", "starting_structure": "a calculated one from the Materials Project", "before_relaxation": {"space_group": "Pa-3", "cell": {"a": 5.945}, "sites": [["Zn", "4a", 0, 0, 0], ["S", "8c", 0.3998, 0.3998, 0.3998]]}}, "values": {"volume_Å3_per_atom": 18.52, "density_g_per_cm3": 3.87, "formation_energy_eV_per_atom": -0.294, "band_gap_eV": 1.42, "least_direct_gap_eV": 1.74, "magnetic_order": "none"}, "notes_on_the_results": {"notes": ["Relaxed ZnS₂: space group Pa-3, 12 atoms in the primitive cell, 18.52 Å³ per atom, 3.87 g/cm³", "Neighbours: Zn has 6 S at 2.57 Å [ZnS₆ octahedron, angles 87 to 93°]. S has 1 S at 2.09 Å and 3 Zn at 2.57 Å.", "Formation energy: −0.294 eV per atom, from hcp Zn (space group P6_3/mmc) and orthorhombic S₈ (space group Fddd).", "Magnetism: no moments survive from a start with parallel spins.", "Band gap (revPBE): 1.42 eV, indirect, from Γ to a point near k = (0.2, 0.2, 0.2). The least direct gap is 1.74 eV, at a point near k = (0.27, 0, 0). Here k is in the reciprocal axes of the conventional cell."]}, "run_times": {"this_calculation": ["revPBE single point, 2 runs (12 atoms): 4 s (54 k-points, spin-polarised) and 4 s (250 k-points) on 4 vCPUs (AMD EPYC).", "revPBE relaxation (12 atoms, 54 k-points, 5 steps): 5 s on 4 vCPUs (AMD EPYC).", "revPBE single point with band energies, 2 runs (12 atoms, 54 k-points): 5 s (bands at 32 k-points) and 5 s (bands at 22 k-points) on 4 vCPUs (AMD EPYC).", "Together these used 92 vCPU-seconds."]}}